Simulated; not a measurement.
{"formula": "Ba2WMoO8", "space_group": "I-4", "property": "refractive index and optical absorption", "method": {"name": "r²SCAN by independent particles, moved to HSE06's gap, without excitons, local fields, phonons or spin–orbit coupling", "program": "dft", "known_error": "In our tests on 54 crystals with direct gaps over 1.2 eV, it missed the refractive index measured below the gap by 3% on average, while Abbe numbers were about a quarter too high, and absorption near the edge was often only half the measured."}, "notes": ["If p, d or f levels of W form a band edge, spin–orbit coupling mixes them, which can brighten a weak or forbidden transition, though not one that parity forbids.", "The onsets share the error of HSE06's gap. In our tests on 35 oxides of early transition metals to which it gave over 4 eV, HSE06's gap was always wider than the measured one, mostly an edge of absorption, by 1.0 eV on average.", "The remaining notes are on the crystal's structure and ground state.", "In a wide-gap oxide of Ti, V, Nb, Ta, Mo or W, the gap in r²SCAN is typically 0 to 15% below the measured edge of absorption, by our tests."], "structure": {"cell": {"a": 5.63, "c": 12.722}, "sites": [["Ba", "2a", 0, 0, 0], ["Ba", "2c", 0, 0.5, 0.25], ["W", "2b", 0, 0, 0.5], ["Mo", "2d", 0, 0.5, 0.75], ["O", "8g", 0.1229, 0.2697, 0.8279], ["O", "8g", 0.1229, 0.7676, 0.4218]], "relaxed_in": "r²SCAN", "starting_structure": "a guess, made by putting other elements into another crystal's structure, and relaxing or resizing it with learned potentials"}, "values": {"refractive_index_at_long_wavelengths": 1.91, "electronic_permittivity": 3.64, "refractive_index_at_589_nm": 1.94, "refractive_index_at_589_nm_by_polarisation": {"across c": 1.95, "along c": 1.93}, "birefringence_at_long_wavelengths": 0.025, "birefringence_at_589_nm": 0.027, "abbe_number": 37, "onset_of_direct_absorption_at_1_per_μm_eV": 5.77, "onset_above_band_gap_eV": 0.08, "onset_of_direct_absorption_at_10_per_μm_eV": 5.89, "direct_absorption_at_589_nm_per_μm": 0, "efficiency_of_an_ideal_solar_cell_0.5_μm_thick_by_direct_absorption_percent": 0.0}, "ground_state": {"method": "r²SCAN", "program": "dft", "energy_above_hull_meV_per_atom": 0, "magnetic_order": "none"}, "notes_on_the_results": {"notes": ["Every transition is moved up by 1.09 eV, which makes the least direct gap 5.76 eV, as in HSE06. The band gap in HSE06 is 5.69 eV, and without phonons nothing is absorbed between the two.", "The transition across r²SCAN's least direct gap, at Γ, is weak: its Kane energy 2|p|²/m is 0.11 eV, as a mean over polarisations (0.16 across c and 0.00 along c). That is summed over the 2 transitions within about 0.03 eV of the lowest. The first transition at that point whose mean Kane energy is 1 eV or more lies 0.48 eV higher.", "The polarisations' onsets lie close together: their spread, from where one reaches 1 per μm to where all do, is 0.06 eV.", "Up to 13 eV, the mean ε₂, smoothed by 0.1 eV, has peaks of 4.3 at 6.3 eV, 4.6 at 7.0 eV, 6.7 at 9.5 eV and 5.1 at 10.7 eV."]}, "run_times": {"this_property": ["HSE06 single point with band energies (12 atoms, 32 k-points, bands at 3 k-points): 20 s on 16 vCPUs (AMD EPYC).", "r²SCAN single point with independent-particle optics, 2 runs (12 atoms, 75 k-points): 14 s (1 k-point for the optics, 46 empty bands) and 2.9 min (62 empty bands, k·p interpolation between the k-points) on 4 vCPUs (AMD EPYC).", "Together these used 18 vCPU-minutes."]}}